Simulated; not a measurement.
{"formula": "InGaAs2", "space_group": "I-42d", "property": "point defect", "of": {"defect": "Ga on In's site"}, "method": {"name": "DD-RSH-CAM supercell at one k-point, with the atoms held where r²SCAN+rVV10 left them after a search in PBEsol, and corrected for its size", "program": "VASP 6.6.1, with our DFT code for the band gap and the permittivities, and pydefect 0.10.1 for the correction", "known_error": "This sort of defect wasn't checked systematically, but donors' levels deeper than 0.1 eV were 0.4 eV from measured ones on average, and anion vacancies' 0.2 eV."}, "notes": ["Those differ slightly, which adds to the error of any difference between the runs, and can by itself fail a check.", "An electron that might trap itself beside it wasn't sought. Only the nearest neighbours are listed, so longer bonds may be left out."], "caution": "Some of these results are doubtful; see the notes after them.", "structure": {"cell": {"a": 5.875, "c": 11.654}, "sites": [["In", "4a", 0, 0, 0], ["Ga", "4b", 0, 0, 0.5], ["As", "8d", 0.2757, 0.25, 0.125]], "relaxed_in": "r²SCAN+rVV10", "starting_structure": "a calculated one from the Alexandria database"}, "values": {"host_band_gap_eV": 0.99, "stable_charges": [0], "transition_levels": []}, "ground_state": {"method": "r²SCAN+rVV10", "program": "our DFT code", "energy_above_hull_meV_per_atom": 8, "magnetic_order": "none"}, "notes_on_the_results": {"notes": ["Charges from +2 to −2 were calculated, in a supercell of 48 atoms whose images lie 11.0 Å apart. There, at one mean-value k-point, away from Γ, VASP relaxed 14 defect structures with PBEsol, and then, with r²SCAN+rVV10, the best at each charge that the defect held. A relaxation stops, often at its first step in the second functional, once it is predicted to gain under 4 meV more in the first or 8 meV in the second, and that gain is counted. One that runs out of steps may have up to 50 meV left. The size correction (after Kumagai and Oba) uses a static permittivity of 13.8 to 13.9 by axis, from our DFT code's perturbation theory with r²SCAN. That functional gives this crystal a direct gap of only 0.53 eV, so the permittivity is a rough one, from a coarse k-mesh that avoids the points of high symmetry.", "VASP then ran DD-RSH-CAM on one of the defect's structures and on the perfect cell, with the atoms held. Those are the states that were stable in r²SCAN or might become so, and the hybrid hasn't tested any other charge. The valence-band top is the perfect cell's highest level, moved by r²SCAN's step from its k-point to the true top, and the gap of 1.0 eV is DD-RSH-CAM's by our DFT code. DD-RSH-CAM's share of exact exchange falls from 100% at short range to 8% at long range, which is the inverse of the crystal's electronic permittivity, and is half way between at 0.4 Å.", "The defect is neutral at every Fermi level, with no level found in the gap. No positive state was found to be stable in the gap. No negative state was found to be stable in the gap.", "Counting from the valence-band top, the study from r²SCAN+rVV10's energies, in HSE06's gap of 0.9 eV, has no level in the gap.", "At a charge of 0, it has 4 As at 2.48 Å, where In had 4 As at 2.63 Å.", "The remaining notes are on the crystal's structure and ground state.", "Only estimates put some other structures of this formula higher, so one may still be lower. They rest partly on a stored DFT result in our DFT code's r²SCAN, shifted by a fit to the scale of our DFT code's r²SCAN+rVV10, and partly on a structure that a learned potential relaxed, and DFT didn't.", "At its size, the gap in r²SCAN+rVV10 is typically 20 to 40% too narrow, by our tests, and can be under half the real one."]}, "run_times": {"this_property": ["Our DFT code, r²SCAN DFPT permittivity and Born charges with their ground state (8 atoms, 200 k-points, further k-points of its own for the field's response): 64 s on 16 vCPUs (AMD EPYC).", "Our DFT code, RPA@r²SCAN dielectric matrix at one q-point with its ground state (8 atoms, 4 k-points, 839 empty bands, 150 eV screening cutoff): 14 s on 16 vCPUs (AMD EPYC).", "Our DFT code, DD-RSH-CAM single point (8 atoms, 75 k-points): 49 s on 16 vCPUs (AMD EPYC).", "Our DFT code, r²SCAN single point, 2 runs (8 atoms): 7 s (75 k-points) and 13 s (200 k-points) on 4 vCPUs (AMD EPYC).", "Our DFT code, r²SCAN single point with band energies, 3 runs (8 atoms): from 10 s (5×5×5 k-mesh, bands at 4 k-points) to 21 s (147 k-points, bands at 70 k-points) on 4 vCPUs (AMD EPYC), summing to 42 s.", "Our DFT code, HSE06 single point (8 atoms, 75 k-points): 31 s on 16 vCPUs (AMD EPYC).", "Our DFT code, r²SCAN DFPT permittivity and Born charges with their ground state (8 atoms, 75 k-points): 9.6 min on 4 vCPUs (AMD EPYC).", "Our DFT code, r²SCAN DFPT Γ-point phonons with their ground state (8 atoms, 75 k-points): 8.4 min on 16 vCPUs (AMD EPYC).", "pydefect, finite-size charge corrections, 13 runs: 2 to 3 s each on 4 vCPUs (AMD EPYC), summing to 32 s.", "Its runs, timed or not, include those on the perfect crystal, and the semilocal search for the defect's structures."]}}